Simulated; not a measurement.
{"formula": "Hf2ZrCo", "space_group": "Cmcm", "property": "plasma frequency and Fermi velocity", "method": {"name": "r²SCAN", "program": "The DFT code and BoltzTraP2 26.3.1", "known_error": "In our tests on 28 metals, its plasma frequencies missed the measured ones by 13% in the median and were mostly too high, most of all in the magnets Fe and FeSn, at 1.7 and 2.6 times the measured."}, "notes": ["BoltzTraP2 interpolated the bands from 810 irreducible k-points. The sums over the Fermi surface are at 300 K, without spin–orbit coupling. The plasma frequency is Drude's, unscreened. All electrons are taken to have one mean free path λ, which isn't calculated. Correlations that make electrons heavier are left out.", "These are the figures of the magnetic order that is given, and can change much with that order.", "The remaining notes are on the crystal's structure and ground state.", "r²SCAN puts the magnetic metals Cr, Fe and Co too low in energy beside many of their compounds, so one that has been made can seem unstable, most of all where that element is among its competing phases."], "caution": "The crystal's structure or ground state is in some doubt; see the notes after the results.", "values": {"plasma_frequency_eV": 2.49, "rms_fermi_velocity_1e5_m_per_s": 2.01, "resistivity_times_mean_free_path_1e-16_ohm_m2": 17.6, "lowest_plasma_frequency_eV": 1.66, "highest_plasma_frequency_eV": 3.33, "resistivity_times_mean_free_path_along_best_axis_1e-16_ohm_m2": 10.9, "resistivity_times_mean_free_path_along_worst_axis_1e-16_ohm_m2": 33.5}, "structure": {"cell": {"a": 3.233, "b": 10.943, "c": 8.804}, "sites": [["Hf", "8f", 0, 0.1363, 0.0589], ["Zr", "4c", 0, 0.4263, 0.25], ["Co", "4c", 0, 0.7333, 0.25]], "relaxed_in": "r²SCAN", "starting_structure": "a calculated one from the Alexandria database"}, "ground_state": {"method": "r²SCAN", "program": "dft", "energy_above_hull_meV_per_atom": 68, "magnetic_order": "antiferromagnetic"}, "notes_on_the_results": {"notes": ["The plasma frequency is 3.33 eV along a, 2.19 along c and 1.66 along b, with a root mean square of 2.49. On their own k-mesh, these sums have 1.14 states per eV and atom at the Fermi level.", "The resistivity times λ is 10.9 × 10⁻¹⁶ Ω m² along a, 20.4 along c and 33.5 along b, with a harmonic mean of 17.6.", "The remaining notes are on the crystal's structure and ground state.", "DFT often gives a metal weak moments that the real one lacks, so this one's may not be real."]}, "run_times": {"this_property": ["r²SCAN single point with band energies, 8 runs (16 atoms, 324 k-points, spin-polarised): from 74 s (bands at 135 k-points) to 5.6 min (bands at 405 k-points) on 16 vCPUs (Intel Xeon), summing to 27 min.", "BoltzTraP2, band interpolation and Boltzmann transport, 4 runs (16 atoms, 30 bands): from 6 s (56 irreducible k-points) to 11 s (810 irreducible k-points) on 4 vCPUs (Intel Xeon), summing to 30 s.", "Together these used 7.2 vCPU-hours."]}}